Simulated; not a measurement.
{"formula": "Cs2LiCeF6", "space_group": "Fm-3m", "property": "relaxed structure and formation energy", "method": {"name": "r²SCAN+U (U = 1 eV on Ce)", "program": "dft", "known_error": "On oxides and halides of Ce and uranium in our tests, it missed measured formation enthalpies by 0.04 eV per atom on average."}, "notes": ["A learned potential took the relaxation's first steps, and DFT finished it. No distortion of lower symmetry was looked for, except any that an order of spins or orbitals brings, so the crystal may be unstable against one.", "The hull is built from a list of measured and predicted phases of these elements, in the same method. Most of those were relaxed by a learned potential and then loosely by DFT, which in a few left the potential's cell as it was.", "The energies of the metals with a U, and of O₂, F₂ and Cl₂, each have a shift that is fitted to measured formation enthalpies.", "In our tests on fluorides of Cr and Co, the method favoured the metal's higher valence by about 0.2 eV per metal atom, which bears on the energy above the hull.", "The formation energy is relative to bcc Cs, bcc Li, Ce's fitted energy and F₂'s fitted energy.", "Our list of phases has no other structure of this formula, so none was compared.", "The relaxed crystal is itself among the listed phases, one from the Materials Project.", "The electrons with a U may settle in several states, and this is the lowest that a search found in this cell. The moment on Ce is the spin alone, without the orbital moment, which opposes the spin and is usually larger.", "In our tests on UO₂, CeO₂ and CeF₃, the gap in r²SCAN+U was about 1 to 3 eV too narrow (against the measured gaps in Chen and Kaltsoyannis, J. Phys. Chem. C 126, 11426, 2022; Lukens et al., Chemical Science, 2023; and Itoh et al., Journal of Luminescence, 2009).", "r²SCAN+U can choose the wrong magnetic order, or give one to a crystal that really has none."], "caution": "Some of these results are doubtful; see the notes after them.", "values": {"formation_energy_eV_per_atom": -3.557, "energy_above_hull_meV_per_atom": 50, "band_gap_eV": 2.37, "gap_is_direct": true, "least_direct_gap_eV": 2.37, "density_g_per_cm3": 4.9, "volume_Å3_per_atom": 17.86, "magnetic_order": "ferromagnetic", "kind_of_order_is_decided_in_this_method": false, "net_moment_μB_per_formula_unit": 1.0, "dimensions_of_bonding": 3, "is_polar": false, "nearest_neighbours_Å": {"Li–F": 2.16, "Ce–F": 2.3, "Cs–F": 3.16}, "neighbours": {"Cs": "12 F at 3.16 Å [CsF₁₂ cuboctahedron]", "Li": "6 F at 2.16 Å [LiF₆ octahedron]", "Ce": "6 F at 2.30 Å [CeF₆ octahedron]", "F": "1 Li at 2.16 Å, 1 Ce at 2.30 Å and 4 Cs at 3.16 Å"}, "shortest_distances_of_other_pairs_Å": {"Cs–Li": 3.87, "Cs–Ce": 3.87}, "lowest_mixture_of_other_formulas": [{"formula": "Cs2CeF5", "space_group": "Pnma", "share_of_atoms": 0.8, "formation_energy_eV_per_atom": -3.714, "structure_is_from": "Alexandria"}, {"formula": "LiF", "space_group": "Fm-3m", "share_of_atoms": 0.2, "formation_energy_eV_per_atom": -3.182, "structure_is_from": "the Materials Project"}], "energy_above_that_mixture_meV_per_atom": 50}, "structure": {"cell": {"a": 8.94}, "sites": [["Cs", "8c", 0.25, 0.25, 0.25], ["Li", "4a", 0, 0, 0], ["Ce", "4b", 0.5, 0.5, 0.5], ["F", "24e", 0.2422, 0, 0]], "relaxed_in": "r²SCAN+U (U = 1 eV on Ce)", "before_relaxation": {"source": "a calculated one from the Materials Project", "space_group": "Fm-3m", "cell": {"a": 9.106}, "sites": [["Cs", "8c", 0.25, 0.25, 0.25], ["Li", "4a", 0, 0, 0], ["Ce", "4b", 0.5, 0.5, 0.5], ["F", "24e", 0.2459, 0, 0]]}}, "notes_on_the_results": {"notes": ["The lowest orders that were compared lie within 1 meV per magnetic atom of each other, so in this method the crystal would order only below about 10 K, if at all, unless other pairs of spins couple more strongly.", "Through its 6 F, Li shares corners with 6 Ce. Through its 6 F, Ce shares corners with 6 Li. That count leaves out Cs.", "The magnetic order is undecided, since the lowest states are too close to rank with confidence.", "Occupations of the f shells' natural orbitals, out of 1 for each spin, with U = 1 eV on Ce: Ce, majority 1.00, 0.03 × 3, 0.01 × 3 and minority 0.03 × 3, 0.01 × 3, 0.00.", "The band gap is direct, at L. Both edges of the gap belong to the majority spin. The valence bands are as high at W, to within 0.01 eV."]}, "run_times": {"relaxation_and_ground_state": ["r²SCAN+U single point, 9 runs: from 6 s (10 atoms, 4×4×4 k-mesh, light settings) to 34 s (20 atoms, 32 k-points, spin-polarised, light settings) on 4 vCPUs (Intel Xeon), summing to 2.4 min.", "r²SCAN+U single point (20 atoms, 108 k-points, spin-polarised): 20 s on 16 vCPUs (Intel Xeon).", "r²SCAN+U search for the lowest filling of the orbitals, 2 runs (10 atoms, 16 k-points, spin-polarised, light settings): 7 to 9 s each on 4 vCPUs (Intel Xeon).", "r²SCAN+U relaxation (10 atoms, 4×4×4 k-mesh, spin-polarised, 4 steps): 33 s on 4 vCPUs (Intel Xeon).", "r²SCAN+U single point with band energies (10 atoms, 6×6×6 k-mesh, bands at 35 k-points, spin-polarised): 21 s on 4 vCPUs (Intel Xeon).", "r²SCAN+U single point with band energies (10 atoms, 6×6×6 k-mesh, bands at 50 k-points, spin-polarised): 17 s on 16 vCPUs (Intel Xeon).", "Together these used 24 vCPU-minutes."]}}